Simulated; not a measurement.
{"formula": "BaGe(PO4)2", "space_group": "C2/m", "property": "band gap", "method": {"name": "HSE06, without phonons or spin–orbit coupling, but for the values that name the coupling", "program": "dft"}, "notes": ["Coordinates of k are in the reciprocal axes of the conventional cell."], "structure": {"cell": {"a": 7.977, "b": 5.092, "c": 7.735, "beta": 95.08}, "sites": [["Ba", "2a", 0, 0, 0], ["Ge", "2c", 0, 0, 0.5], ["P", "4i", 0.3695, 0, 0.696], ["O", "4i", 0.2292, 0, 0.5492], ["O", "4i", 0.3175, 0, 0.8795], ["O", "8j", 0.0188, 0.253, 0.3243]], "relaxed_in": "r²SCAN", "starting_structure": "a measured one from the Crystallography Open Database"}, "values": {"band_gap_eV": 6.54, "gap_type": "indirect", "valence_top_at": "zone-boundary point k = (1, 0, 0)", "conduction_bottom_at": "Γ", "least_direct_gap_eV": 6.65, "least_direct_gap_at": "Γ", "band_gap_with_spin_orbit_eV": 6.54}, "ground_state": {"method": "r²SCAN", "program": "dft", "energy_above_hull_meV_per_atom": 0, "band_gap_eV": 5.34, "magnetic_order": "none"}, "notes_on_the_results": {"notes": ["Spin–orbit coupling doesn't change the gap in r²SCAN on this structure, and so is taken not to change HSE06's."], "on_the_method": {"known_error": "In our tests on 19 crystals other than halides to which it gave over 6 eV, HSE06 missed the measured gap, mostly an edge of absorption, by 0.65 eV on average, and was usually too narrow."}}, "run_times": {"this_property": ["HSE06 single point with band energies (12 atoms, 36 k-points, bands at 2 k-points): 24 s on 16 vCPUs (AMD EPYC).", "r²SCAN+SOC single point with band energies (12 atoms, 64 k-points, with a search for the band edges): 65 s on 16 vCPUs (AMD EPYC).", "Together these used 24 vCPU-minutes.", "Of these, the runs added for a study of the band edges with spin–orbit coupling used 17 vCPU-minutes."]}}